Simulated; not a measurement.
{"formula": "CsNa2", "space_group": "P6_3/mmc", "property": "Bader charges", "method": {"name": "r²SCAN, with Bader's analysis of the density", "program": "our DFT code", "known_error": "In our tests on over 100 crystals, our DFT code's and VASP's mean charges of an element differed by 0.01 e in the median, and by about 0.3 e at most, in perchlorates, where our DFT code's match a calculation with all the electrons."}, "notes": ["Sites are numbered by element in the order of the structure's list, and are given only where an element's atoms differ by 0.05 e or more.", "A Bader charge is not an oxidation state: in a salt it's usually smaller, and in an alloy it also counts how the atoms share the space.", "Our own script averages the atoms' charges, and gives any maximum of the density on a bond between two like atoms of a non-metal or metalloid to those atoms.", "Electrons between the atoms, as in an electride, count as an atom's unless the density has a maximum there."], "values": {"mean_charges_e": {"Cs": 0.5, "Na": -0.25}, "charges_of_unlike_sites_e": {"Na1": -0.71, "Na2": -0.1}, "mean_basin_volumes_Å3": {"Cs": 60.0, "Na": 57.8}}, "structure": {"cell": {"a": 7.865, "c": 13.108}, "sites": [["Cs", "4f", "1/3", "2/3", 0.0613], ["Na", "2a", 0, 0, 0], ["Na", "6h", 0.8365, 0.673, 0.25]], "relaxed_in": "r²SCAN", "starting_structure": "a calculated one from the Materials Project"}, "ground_state": {"method": "r²SCAN", "program": "our DFT code", "energy_above_hull_meV_per_atom": 2, "magnetic_order": "none"}, "run_times": {"this_property": ["Our DFT code, r²SCAN single point with Bader charges (12 atoms, 196 k-points): 37 s on 4 vCPUs (AMD EPYC)."]}}